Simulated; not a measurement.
{"series": "Selective deposition: Hf(NMe₂)₄ [tetrakis(dimethylamido)hafnium], after EtOH [ethanol], on two surfaces. The first is bare W(110), and the second is each member in turn", "what_changes": "the second surface", "about": "These values are gathered from the members' own records, and the series may have further members that aren't given here. A pair of members is compared in the methods that have both. The methods disagree on it if two put it in opposite orders, each by more than any stated margin, and it's otherwise too close to tell if one is within that margin. Signs are counted likewise. A percentage is null where the mean size is within the margin. Agreement between methods doesn't show that they're right.", "quantities": [{"quantity": "the inhibitor's binding energy on the first clean surface less that on the second, in eV, which is negative where the first binds it more strongly", "methods_and_checks": ["Plane-wave PAW DFT, on periodic slabs. Learned potentials quenched any glass and proposed the poses and paths, and r²SCAN+rVV10 refined the lowest, so it gives the structures, bond lengths and charges. The other functionals' energies are single points on those structures, with hybrids only where the slab has a gap. A lower pose or path may exist, and only a few sorts of first reaction were searched. This method's transition states missed our check against measurements: r²SCAN+rVV10 put 18 of 19, mostly of small molecules on silicon and metals, lower against the gas than experiments do, and was off by 0.38 eV on average (76% of their mean size, or 3.7 decades in a rate at 250 °C), and rev-vdW-DF2 by 0.30 eV (59%). A second check judged r²SCAN+rVV10's mean errors by pass marks that we fixed beforehand. Its measurements are mostly of small molecules, and its desorptions mostly of weakly bound ones, near 200 K. The 55 free-energy barriers to desorption from metals were 22% off, mostly too high, which passes, but is no better than guessing one value for all (rev-vdW-DF2 was 30% off, mostly too low, and misses). Without Au and Ag r²SCAN+rVV10's error is 32%, which would miss. The 31 on bare oxides and graphite were 18% off, which passes (rev-vdW-DF2 was 29% off, and misses). The 20 prefactors of desorption were 1.5 decades off, mostly too high, which only just passes, but is no better than guessing one value for all. The 16 free-energy barriers to a first reaction on metals were 26% off, mostly too low, which misses (rev-vdW-DF2 was 26% off, mostly too low, and misses). The 14 free-energy barriers to a layer's decomposition on metals were 51% off, mostly too high, which misses, and is no better than guessing one value for all (rev-vdW-DF2 was 50% off, and misses). The worst was four times too high, in a perfect layer that left its fragments no free site, and 3 more layers gave no value. The 10 chances that a precursor reacts at a collision were 4.2 decades off, too high in 8, which misses, and is no better than guessing one value for all (rev-vdW-DF2 was 4.0 decades off, too high in 8, and misses). About half of those references are our estimates from the dose that saturates a face, whereas the calculation is for its best site. The 12 chances that H₂ or CH₄ reacts at a collision with a metal were 1.6 decades off, too high in 12, which passes (rev-vdW-DF2 was 1.0 decades off, too high in 10, and passes). The 43 full layers' densities were 27% off, which misses. On metals the outcome was right for 42 of 43 molecules that react on heating, and 18 of 27 that leave whole, which misses. Another 5 of its slowest cases hadn't ended. No rate was checked for a precursor of Mo, Ru or Hf, on a native oxide, or for any precursor on a layer. These are calculated steps on ideal slabs, and no forecast of whether or where a film grows, even where the methods agree. A rule that we built on such steps called 22 of 50 published cases of selective deposition rightly (44%), where always saying “no selectivity” gets 25."], "members": [{"member": "AlN(0001), with NH₂ on three in four of the top Al atoms and NH₃ on the rest", "r²SCAN+rVV10": -0.66, "rev-vdW-DF2": -0.55, "optB88-vdW": -0.49}, {"member": "amorphous Al₂O₃ with 7.2 OH per nm²", "r²SCAN+rVV10": 0.04, "rev-vdW-DF2": 0.07, "optB88-vdW": 0.17}, {"member": "amorphous HfO₂ with 6.7 OH per nm²", "r²SCAN+rVV10": 0.07, "rev-vdW-DF2": 0.08, "optB88-vdW": 0.2}, {"member": "amorphous Si₃N₄ with 4.3 NH₂ and 4.3 NH per nm²", "r²SCAN+rVV10": -0.26, "rev-vdW-DF2": -0.15, "optB88-vdW": -0.1}, {"member": "amorphous Ta₂O₅ with 4.7 OH per nm²", "r²SCAN+rVV10": 0.06, "rev-vdW-DF2": 0.09, "optB88-vdW": 0.24}, {"member": "amorphous TiO₂ with 4.1 OH per nm²", "r²SCAN+rVV10": 0.11, "rev-vdW-DF2": 0.11, "optB88-vdW": 0.16}, {"member": "hydroxylated monoclinic ZrO₂(-111), with 4.5 bridging OH per nm²", "note": "Its binding on ZrO₂ has these doubts. The face has rearranged under the bound molecule, in that 1 of its Zr–O bonds parted. The binding includes that, and no barrier to it was searched for.", "r²SCAN+rVV10": 0.24, "rev-vdW-DF2": 0.28, "optB88-vdW": 0.33}, {"member": "methylated amorphous SiO₂ (a model of SiOCH), with 2.8 Si–CH₃ and 1.4 OH per nm²", "r²SCAN+rVV10": -0.37, "rev-vdW-DF2": -0.24, "optB88-vdW": -0.13}, {"member": "β-Si₃N₄(0001) with 6.0 OH and 6.0 NH per nm²", "r²SCAN+rVV10": -0.35, "rev-vdW-DF2": -0.23, "optB88-vdW": -0.17}], "agreement": {"margin": 0.05, "all methods": {"on_each_member's_sign": {"agree": 8, "disagree": 0, "too_close_to_tell": 1}, "on_each_pair's_order": {"agree": 28, "disagree": 0, "too_close_to_tell": 8}}, "rev-vdW-DF2 against r²SCAN+rVV10": {"on_each_member's_sign": {"agree": 8, "disagree": 0, "too_close_to_tell": 1}, "on_each_pair's_order": {"agree": 29, "disagree": 0, "too_close_to_tell": 7}, "mean_difference": 0.0644, "mean_absolute_difference_as_percent_of_the_mean_size": 26.9, "mean_absolute_difference_in_changes_between_members_as_percent_of_their_mean_size": 17.6}, "optB88-vdW against r²SCAN+rVV10": {"on_each_member's_sign": {"agree": 8, "disagree": 0, "too_close_to_tell": 1}, "on_each_pair's_order": {"agree": 28, "disagree": 0, "too_close_to_tell": 8}, "mean_difference": 0.148, "mean_absolute_difference_as_percent_of_the_mean_size": 61.6, "mean_absolute_difference_in_changes_between_members_as_percent_of_their_mean_size": 18.9}}}]}